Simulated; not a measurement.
{"material": "ZrO2 with Lu on 6.25% of the cation sites and compensating vacancies on 1.56% of the O sites, as a (001) film at -2% biaxial strain", "wanted": "its permittivity, stiffness and piezoelectric constants", "series": ["ZrO2 with 2 X on cation sites and 1 anion vacancy, in a cell of 32 formula units, as a (001) film at -2% strain: the element X changes", "Fluorite oxides with 2 Lu on cation sites and 1 anion vacancy, in a cell of 32 formula units, as a (001) film at -2% strain: the host changes", "ZrO2 with 2 Lu on cation sites and 1 anion vacancy, in a cell of 32 formula units, as a (001) film: the strain changes"], "method": "Plane-wave PAW DFT in our DFT code, at 0 K, in a neutral periodic cell of 32 formula units, Zr30Lu2O63, with a smooth cutoff centred at 570 eV (510 in HSE06). Structures were searched with the learned potential PET-MAD, and relaxed on the forces of r²SCAN+rVV10. The cations are in one fixed quasi-random arrangement. Vacancies and guest anions are on the lowest sites that a search of each stress-free phase found. The search for the tetragonal phase leans against forms in which Hf and Zr lose their eighth bond, so such a form can lie lower. The film is a bulk cell with no surfaces, whose plane is held at this strain from the same composition's stress-free polar phase (positive is tensile). It can stretch and shear out of that plane. The other phases are clamped to that plane, each in the lowest of the orientations that fit it best. One that wasn't found may last in an orientation that fits less well. Values in r²SCAN, PBEsol and LDA are each relaxed again in that functional, on its own lattice. Gaps are between the last filled and the first empty level on four k-points that include Γ, after a search for lower electronic states, and HSE06's are on the r²SCAN+rVV10 structures. Optical permittivities and Born charges are by perturbation theory, on k-points that our DFT code refines. The ions' harmonic response, the stiffness and the Berry phases are by finite differences on the k-point (¼, ¼, ¼).", "definitions": "Permittivities are relative and at fixed strain, stiffnesses are at fixed field, and piezoelectric constants are the proper ones. All are those of one domain, with no part from moving walls, hopping defects or a change of phase. Axes 1, 2 and 3 are x, y and z, which lie along or near each cell's a, b and c. In the polar phase a is the long axis, and c points along the polarisation as counted from the fluorite structure. The tetragonal phase has a cell like the fluorite's, and its fourfold axis is that of its largest shift, which is usually a. d33f is along the normal of the film, with the plane across it clamped. A mean is a third of the trace. Stiffnesses are the slopes of the stress in the strained state, and C13 is that of σ3. The effective polar frequency is that at which one vibration with all the Born charges' strength would give the ions' part of the permittivity. The shifts are means along axis 3, for a field or a strain along it, and linearity is tested only there. Coordinations are Hoppe's effective ones.", "known_errors": ["Mean errors of r²SCAN+rVV10 against measurements at room temperature, with marks that were set beforehand: monoclinic and polar fluorites' static permittivity, 17% on 4 values (mark 25%); bulk yttria-stabilised zirconia's static permittivity, 21% on 4 values (mark 20%) and 44% on 1 change with doping, which misses; doped tetragonal and cubic films' static permittivity, 41% on 6 values (mark 25%), which misses; yttria-stabilised zirconia's optical permittivity, 9% on 1 value (mark 10%).", "For HfO2 and its alloys alone, the sizes were off by these amounts: static permittivity −31 to +145% (8 values).", "For ZrO2 and its alloys alone, the sizes were off by these amounts: static permittivity −11 to +27% (6 values); optical permittivity +9% (1 value).", "Laboratories differ by up to about half on these permittivities. Stiffnesses, piezoelectric constants, strained films and uncompensated vacancies weren't checked against measurements.", "Against denser k-meshes, in one or two doped cells, the semilocal permittivities, stiffnesses and e33 moved by 0.2% at most, and the shears' e by under 2%, but the one k-point splits tetragonal HfO2's two equal principal values by up to 6%.", "In 16 polar cells VASP, along our DFT code's patterns of shifts, differed on average by 2.9% in the ions' part of ε33, 3.7% in e33 and 0.6% in C33.", "In 3 doped hafnias, the standard deviation between two or three quasi-random arrangements was 0 to 2% in the monoclinic phase's mean static permittivity, 1 to 5% in the polar one's, 18 to 39% in the tetragonal one's and 7 to 43% in e33.", "In 5 doped zirconias, the standard deviation between two or three quasi-random arrangements was 0 to 1% in the monoclinic phase's mean static permittivity, 1 to 10% in the polar one's, 2 to 7% in the tetragonal one's and 3 to 32% in e33."], "doubts": ["Some of these results are doubtful; see the notes after them."], "phases": {"polar orthorhombic (Pca2₁)": {"mean_static_permittivity": {"r²SCAN+rVV10": 23.5, "r²SCAN": 24.0, "PBEsol": 24.7, "LDA": 23.7}, "static_permittivity_normal_to_the_film": {"r²SCAN+rVV10": 27.1, "r²SCAN": 27.5, "PBEsol": 27.8, "LDA": 27.4}, "static_permittivity_11_22_33": {"r²SCAN+rVV10": [19.7, 23.7, 27.1], "r²SCAN": [20.2, 24.3, 27.5], "PBEsol": [20.8, 25.4, 27.8], "LDA": [19.7, 24.1, 27.4]}, "mean_optical_permittivity": {"r²SCAN+rVV10": 4.99, "r²SCAN": 4.97, "PBEsol": 5.44, "LDA": 5.42}, "e33_C_per_m2": {"r²SCAN+rVV10": -0.83, "r²SCAN": -0.59, "PBEsol": -0.74, "LDA": -1.0}, "e31_C_per_m2": {"r²SCAN+rVV10": -0.45, "r²SCAN": -0.58, "PBEsol": -0.38, "LDA": -0.05}, "e32_C_per_m2": {"r²SCAN+rVV10": -1.89, "r²SCAN": -1.78, "PBEsol": -1.75, "LDA": -1.84}, "e15_C_per_m2": {"r²SCAN+rVV10": 0.02, "r²SCAN": -0.01, "PBEsol": 0.02, "LDA": 0.09}, "e24_C_per_m2": {"r²SCAN+rVV10": 0.84, "r²SCAN": 0.84, "PBEsol": 0.89, "LDA": 0.93}, "d33f_pm_per_V": {"r²SCAN+rVV10": -2.04, "r²SCAN": -1.44, "PBEsol": -1.88, "LDA": -2.42}, "C11_C22_C33_GPa": {"r²SCAN+rVV10": [423, 384, 406], "r²SCAN": [413, 386, 408], "PBEsol": [408, 373, 394], "LDA": [432, 390, 413]}, "C23_C13_C12_GPa": {"r²SCAN+rVV10": [146, 138, 197], "r²SCAN": [147, 132, 189], "PBEsol": [145, 137, 193], "LDA": [154, 153, 212]}, "C44_C55_C66_GPa": {"r²SCAN+rVV10": [85, 89, 130], "r²SCAN": [83, 85, 126], "PBEsol": [78, 84, 123], "LDA": [81, 89, 130]}, "gap_eV": {"r²SCAN+rVV10": 3.7, "r²SCAN": 3.78, "PBEsol": 3.31, "LDA": 3.28, "HSE06": 4.84}, "lattice_constants_A": {"r²SCAN+rVV10": [5.169, 4.97, 5.176], "r²SCAN": [5.183, 4.981, 5.188], "PBEsol": [5.155, 4.96, 5.165], "LDA": [5.111, 4.926, 5.129]}, "what_explains_them_in_r²SCAN+rVV10": {"angles_deg": [89.7, 89.9, 90.0], "volume_per_cation_site_A3": 33.24, "density_g_per_cm3": 6.393, "by_element": {"Lu": {"coordination": 6.4, "bond_A": 2.201, "bader_charge_e": 2.2, "mean_born_charge_e": 3.88, "shift_against_O_pm_per_MV_per_cm": 1.15, "shift_against_O_pm_per_percent_of_strain": -1.1}, "Zr": {"coordination": 6.7, "bond_A": 2.128, "bader_charge_e": 2.68, "mean_born_charge_e": 5.35, "shift_against_O_pm_per_MV_per_cm": 0.91, "shift_against_O_pm_per_percent_of_strain": -0.78}, "O": {"coordination": 3.4, "bond_A": 2.13, "bader_charge_e": -1.35, "mean_born_charge_e": -2.67}}, "mean_stress_in_the_plane_GPa": -9.5, "anions'_mean_polar_shift_A": 0.285, "vacancies'_and_guest_anions'_sites": [{"what": "anion vacancy", "bonded_sites": ["Lu", "Zr", "Zr"], "nearest_dopant_A": 2.0}], "effective_polar_frequency_per_cm": 316, "ions'_part_of_the_permittivity_33": {"linear": 22.1, "between fields of ±1 MV/cm": 22.2}, "with_the_ions_clamped": {"e33_C_per_m2": 0.66, "C33_GPa": 436}, "ions'_part_of_e33_C_per_m2": {"linear": -1.48, "between strains of ±0.5%": -1.49}}}, "tetragonal (P4₂/nmc)": {"orientation": "It has its fourfold axis in the film's plane.", "mean_static_permittivity": {"r²SCAN+rVV10": 34.6, "r²SCAN": 37.5, "PBEsol": 37.2, "LDA": 32.6}, "static_permittivity_normal_to_the_film": {"r²SCAN+rVV10": 44.1, "r²SCAN": 49.4, "PBEsol": 47.1, "LDA": 39.0}, "static_permittivity's_principal_values": {"r²SCAN+rVV10": [20.3, 38.5, 44.9], "r²SCAN": [20.2, 42.1, 50.3], "PBEsol": [21.9, 41.6, 48.1], "LDA": [22.3, 35.7, 39.7]}, "mean_optical_permittivity": {"r²SCAN+rVV10": 5.05, "r²SCAN": 5.03, "PBEsol": 5.52, "LDA": 5.53}, "gap_eV": {"r²SCAN+rVV10": 4.32, "r²SCAN": 4.36, "PBEsol": 3.78, "LDA": 3.71, "HSE06": 5.53}, "lattice_constants_A": {"r²SCAN+rVV10": [5.169, 4.97, 5.131], "r²SCAN": [5.183, 4.981, 5.143], "PBEsol": [5.155, 4.96, 5.117], "LDA": [5.111, 4.926, 5.073]}, "share_of_Hf_and_Zr_with_eight_bonds_of_those_that_vacancies_allow": {"r²SCAN+rVV10": 0.99, "r²SCAN": 0.99, "PBEsol": 0.99, "LDA": 0.99}, "what_explains_them_in_r²SCAN+rVV10": {"angles_deg": [90.3, 90.0, 90.0], "volume_per_cation_site_A3": 32.95, "density_g_per_cm3": 6.449, "by_element": {"Lu": {"coordination": 7.6, "bond_A": 2.27, "bader_charge_e": 2.23, "mean_born_charge_e": 3.97, "shift_against_O_pm_per_MV_per_cm": 1.37}, "Zr": {"coordination": 6.9, "bond_A": 2.15, "bader_charge_e": 2.69, "mean_born_charge_e": 5.44, "shift_against_O_pm_per_MV_per_cm": 1.45}, "O": {"coordination": 3.5, "bond_A": 2.157, "bader_charge_e": -1.35, "mean_born_charge_e": -2.72}}, "mean_stress_in_the_plane_GPa": -6.6, "anions'_mean_tetragonal_shift_along_a_b_c_A": [0.21, 0.0, 0.04], "vacancies'_and_guest_anions'_sites": [{"what": "anion vacancy", "bonded_sites": ["Zr", "Zr", "Zr", "Zr"], "nearest_dopant_A": 4.0}], "effective_polar_frequency_per_cm": 252, "ions'_part_of_the_permittivity_33": {"linear": 38.9, "between fields of ±1 MV/cm": 39.0}}}, "monoclinic (P2₁/c)": {"orientation": "It has its long axis (when stress-free) along the film's normal and its twofold axis in the film's plane.", "mean_static_permittivity": {"r²SCAN+rVV10": 18.4, "r²SCAN": 18.7, "PBEsol": 19.2, "LDA": 18.2}, "static_permittivity_normal_to_the_film": {"r²SCAN+rVV10": 15.9, "r²SCAN": 16.1, "PBEsol": 16.4, "LDA": 15.6}, "static_permittivity's_principal_values": {"r²SCAN+rVV10": [15.6, 19.3, 20.3], "r²SCAN": [15.8, 19.8, 20.5], "PBEsol": [16.2, 20.1, 21.2], "LDA": [15.4, 18.9, 20.2]}, "mean_optical_permittivity": {"r²SCAN+rVV10": 4.85, "r²SCAN": 4.81, "PBEsol": 5.26, "LDA": 5.26}, "gap_eV": {"r²SCAN+rVV10": 3.93, "r²SCAN": 4.01, "PBEsol": 3.53, "LDA": 3.47, "HSE06": 5.1}, "lattice_constants_A": {"r²SCAN+rVV10": [5.169, 4.97, 5.376], "r²SCAN": [5.183, 4.981, 5.409], "PBEsol": [5.155, 4.96, 5.383], "LDA": [5.111, 4.926, 5.335]}, "what_explains_them_in_r²SCAN+rVV10": {"angles_deg": [97.8, 90.0, 90.0], "volume_per_cation_site_A3": 34.2, "density_g_per_cm3": 6.212, "by_element": {"Lu": {"coordination": 6.2, "bond_A": 2.186, "bader_charge_e": 2.19, "mean_born_charge_e": 3.84, "shift_against_O_pm_per_MV_per_cm": 0.46}, "Zr": {"coordination": 6.6, "bond_A": 2.121, "bader_charge_e": 2.67, "mean_born_charge_e": 5.28, "shift_against_O_pm_per_MV_per_cm": 0.45}, "O": {"coordination": 3.4, "bond_A": 2.124, "bader_charge_e": -1.34, "mean_born_charge_e": -2.64}}, "mean_stress_in_the_plane_GPa": -9.5, "vacancies'_and_guest_anions'_sites": [{"what": "anion vacancy", "bonded_sites": ["Lu", "Zr", "Zr"], "nearest_dopant_A": 2.0}], "effective_polar_frequency_per_cm": 365, "ions'_part_of_the_permittivity_33": {"linear": 11.3, "between fields of ±1 MV/cm": 11.3}}}}, "changes": {"from": "ZrO2 with Lu on 6.25% of the cation sites and compensating vacancies on 1.56% of the O sites, as a (001) film at 0% biaxial strain", "the polar phase's static permittivity normal to the film": {"r²SCAN+rVV10": -0.3, "r²SCAN": -0.6, "PBEsol": -0.2, "LDA": 0.8, "methods_agree_on_the_sign": "no"}, "the polar phase's e33, in C/m²": {"r²SCAN+rVV10": 0.6, "r²SCAN": 0.65, "PBEsol": 0.6, "LDA": 0.56, "methods_agree_on_the_sign": "yes"}, "the polar phase's d33 with its plane clamped, in pm/V": {"r²SCAN+rVV10": 1.79, "r²SCAN": 1.84, "PBEsol": 1.81, "LDA": 1.73, "methods_agree_on_the_sign": "yes"}, "the tetragonal phase's static permittivity normal to the film, with its fourfold axis in the film's plane": {"r²SCAN+rVV10": -14.4, "r²SCAN": -18.5, "PBEsol": -16.6, "LDA": -11.5, "methods_agree_on_the_sign": "yes"}, "the monoclinic phase's static permittivity normal to the film, with its long axis (when stress-free) along the film's normal and its twofold axis in the film's plane": {"r²SCAN+rVV10": -0.4, "r²SCAN": -0.6, "PBEsol": -0.5, "LDA": -0.3, "methods_agree_on_the_sign": "yes"}}, "r²SCAN+rVV10_structure_of_the_polar_phase": {"cell_A": [[10.338, 0.0, 0.0], [0.0, 9.939, 0.0], [0.025, 0.048, 10.352]], "fractional_positions": {"Lu": "0.9860 0.9939 0.9973; 0.7688 0.4812 0.7407", "Zr": "0.9839 0.9901 0.5023; 0.0159 0.7581 0.7523; 0.0178 0.7600 0.2506; 0.9827 0.4909 0.9997; 0.9855 0.4899 0.4976; 0.0164 0.2584 0.7510; 0.0173 0.2596 0.2492; 0.7646 0.9866 0.7483; 0.7682 0.9933 0.2532; 0.7416 0.7669 0.0162; 0.7350 0.7591 0.4984; 0.7666 0.4906 0.2518; 0.7354 0.2591 0.0023; 0.7345 0.2561 0.4979; 0.4851 0.9913 0.9956; 0.4836 0.9939 0.4963; 0.4987 0.7639 0.7401; 0.5143 0.7597 0.2485; 0.4867 0.4897 0.0030; 0.4865 0.4876 0.5028; 0.5171 0.2583 0.7519; 0.5157 0.2597 0.2500; 0.2601 0.9931 0.7496; 0.2655 0.9913 0.2476; 0.2335 0.7592 0.0004; 0.2316 0.7587 0.4985; 0.2680 0.4884 0.7513; 0.2672 0.4909 0.2516; 0.2327 0.2617 0.0037; 0.2338 0.2589 0.5000", "O": "0.8614 0.8502 0.8746; 0.8798 0.8483 0.6256; 0.8703 0.8535 0.3770; 0.8795 0.8527 0.1321; 0.9209 0.5977 0.8261; 0.8191 0.5875 0.5563; 0.9370 0.5871 0.3143; 0.8131 0.5882 0.0679; 0.8739 0.3452 0.8766; 0.8832 0.3493 0.6220; 0.8685 0.3532 0.3742; 0.8820 0.3570 0.1260; 0.9335 0.0838 0.8020; 0.8114 0.0822 0.5645; 0.9350 0.0900 0.3221; 0.8130 0.0930 0.0767; 0.6184 0.8617 0.8710; 0.6272 0.8930 0.6233; 0.6173 0.8942 0.3742; 0.6315 0.9014 0.1251; 0.5793 0.6488 0.5906; 0.6844 0.6627 0.3178; 0.5708 0.6606 0.0679; 0.6198 0.3967 0.8756; 0.6286 0.3855 0.6201; 0.6189 0.3966 0.3742; 0.6322 0.3952 0.1264; 0.6802 0.1510 0.8269; 0.5653 0.1569 0.5710; 0.6822 0.1611 0.3202; 0.5619 0.1624 0.0673; 0.3631 0.8553 0.8714; 0.3771 0.8572 0.6192; 0.3670 0.8534 0.3715; 0.3851 0.8547 0.1206; 0.4469 0.5898 0.8228; 0.3245 0.5949 0.5759; 0.4358 0.5906 0.3242; 0.3193 0.5909 0.0719; 0.3705 0.3539 0.8754; 0.3819 0.3529 0.6258; 0.3701 0.3545 0.3766; 0.3809 0.3539 0.1267; 0.4362 0.0828 0.8133; 0.3141 0.0891 0.5672; 0.4350 0.0885 0.3170; 0.3175 0.0872 0.0642; 0.1195 0.8910 0.8702; 0.1303 0.8952 0.6230; 0.1183 0.8969 0.3750; 0.1362 0.8919 0.1269; 0.1852 0.6565 0.8193; 0.0682 0.6582 0.5712; 0.1846 0.6597 0.3217; 0.0643 0.6625 0.0672; 0.1197 0.3981 0.8754; 0.1339 0.3967 0.6259; 0.1200 0.3955 0.3746; 0.1325 0.4028 0.1261; 0.1841 0.1616 0.8224; 0.0656 0.1616 0.5673; 0.1869 0.1620 0.3180; 0.0699 0.1689 0.0743"}}, "notes_on_the_results": {"doubts": ["The methods disagree widely on the polar phase's e33, in C/m²: from -1.0 to -0.59."]}, "run_times": ["one phase's search with PET-MAD, and its r²SCAN+rVV10 relaxations in our DFT code, 6 runs (95 atoms): 567 to 1,970 s each on 4 vCPUs (AMD EPYC).", "one phase's r²SCAN+rVV10 relaxations in our DFT code as a clamped film, with starts and steps from PET-MAD, 3 runs (95 atoms): 204 to 320 s each on 8 vCPUs (Intel Xeon).", "r²SCAN+rVV10 relaxations and responses to fields and strains, for 3 phases, in our DFT code (95 atoms): 3,008 s on 16 vCPUs (AMD EPYC).", "the phases relaxed again in r²SCAN, in our DFT code, with steps from PET-MAD (95 atoms): 229 s on 8 vCPUs (Intel Xeon).", "r²SCAN relaxations and responses to fields and strains, for 3 phases, in our DFT code (95 atoms): 3,918 s on 16 vCPUs (Intel Xeon).", "the phases relaxed again in PBEsol, in our DFT code, with steps from PET-MAD (95 atoms): 156 s on 8 vCPUs (Intel Xeon).", "PBEsol relaxations and responses to fields and strains, for 3 phases, in our DFT code (95 atoms): 1,939 s on 16 vCPUs (AMD EPYC).", "the phases relaxed again in LDA, in our DFT code, with steps from PET-MAD (95 atoms): 170 s on 8 vCPUs (Intel Xeon).", "LDA relaxations and responses to fields and strains, for 3 phases, in our DFT code (95 atoms): 2,242 s on 16 vCPUs (Intel Xeon).", "HSE06 single points in our DFT code, with a search for lower electronic states (95 atoms): 25 s on one H100."]}